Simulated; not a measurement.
{"formula": "InBr3", "space_group": "R-3", "property": "point defect", "of": {"defect": "Dy on In's site"}, "method": {"name": "HSE06 supercell at one k-point, with the atoms held where r²SCAN+rVV10 left them after a search in PBEsol, and corrected for its size, with the 4f electrons of Dy held in the core, as many as Dy³⁺ has", "program": "VASP 6.6.1, with our DFT code for the band gap and the permittivities, and pydefect 0.10.1 for the correction", "known_error": "This sort of defect wasn't checked systematically, but donors' levels deeper than 0.1 eV were 0.3 eV from measured ones on average, and anion vacancies' 0.5 eV; any level at which the 4f shell of Dy gains or loses an electron is missing, and so is any charge that needs one."}, "notes": ["Charges from +2 to −2 were calculated, in a supercell of 48 atoms whose images lie 12.0 Å apart. There, at one mean-value k-point, away from Γ, VASP relaxed 13 defect structures with PBEsol, and then, with r²SCAN+rVV10, the best at each charge that the defect held. A relaxation stops, often at its first step in the second functional, once it is predicted to gain under 4 meV more in the first or 8 meV in the second, and that gain is counted. One that runs out of steps may have up to 50 meV left. The size correction (after Kumagai and Oba) uses a static permittivity of 4.3 to 8.5 by axis.", "An electron that might trap itself beside it wasn't sought.", "The remaining notes are on the crystal's structure and ground state.", "The gap of a halide in r²SCAN+rVV10 is typically 25 to 35% too narrow, by our tests."], "caution": "Some of these results are doubtful; see the notes after them.", "structure": {"cell": {"a": 6.721, "c": 18.9}, "sites": [["In", "6c", 0, 0, 0.1662], ["Br", "18f", 0.0011, 0.3467, 0.418]], "relaxed_in": "r²SCAN+rVV10", "starting_structure": "a calculated one from the Open Quantum Materials Database"}, "values": {"stable_charges": null, "transition_levels": null}, "ground_state": {"method": "r²SCAN+rVV10", "program": "our DFT code", "energy_above_hull_meV_per_atom": 0, "magnetic_order": "none"}, "notes_on_the_results": {"notes": ["VASP then ran HSE06 on four of the defect's structures and on the perfect cell, with the atoms held. Those are the states that were stable in r²SCAN or might become so, and the hybrid hasn't tested any other charge. The valence-band top is the perfect cell's highest level, moved by r²SCAN's step from its k-point to the true top, and the gap of 3.8 eV is HSE06's by our DFT code.", "Its levels in HSE06 aren't settled, since the study in r²SCAN, with self-interaction taken out, traps a hole on it, and the hybrid binds it less than that study does, and by under 0.6 eV if at all, on a structure from that study.", "Counting from the valence-band top, the study from r²SCAN+rVV10's energies, in the same gap, has (+1/0) at 0.55 eV. That study's energy at a charge of +1 isn't plain r²SCAN's, whose self-interaction tends to spread a carrier. The trapped hole's energy is taken from its orbital, as calculated in the same structure without that carrier. Not all of that study's levels are settled.", "These further numbers aren't settled. By HSE06's own states, at +1, 0, −1 and −2, (+1/0) lies 0.01 eV above the valence-band top."]}, "run_times": {"this_property": ["Our DFT code, r²SCAN single point, 2 runs (8 atoms): 6 s (50 k-points) and 9 s (196 k-points) on 4 vCPUs (Intel Xeon).", "Our DFT code, r²SCAN single point with band energies, 4 runs (8 atoms): from 6 s (50 k-points, bands at 18 k-points) to 8 s (50 k-points, bands at 41 k-points) on 4 vCPUs (Intel Xeon), summing to 27 s.", "Our DFT code, HSE06 single point with band energies (8 atoms, 25 k-points, bands at 5 k-points): 52 s on 16 vCPUs (Intel Xeon).", "Our DFT code, r²SCAN DFPT Γ-point phonons, permittivity and Born charges with their ground state (8 atoms, 50 k-points, further k-points of its own for the field's response): 34 s on 16 vCPUs (Intel Xeon).", "pydefect, finite-size charge corrections, 21 runs: 2 to 4 s each on 4 vCPUs, summing to 55 s.", "Its runs, timed or not, include those on the perfect crystal, and the semilocal search for the defect's structures."]}}